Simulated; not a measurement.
{"formula": "Sc2MgZn2", "space_group": "P4/mbm", "property": "orbital make-up of the electronic states", "method": {"name": "r²SCAN, with Löwdin's projections of the states", "program": "our DFT code", "known_error": "In our tests on 61 crystals, our DFT code and VASP agreed within 0.05 eV on a centre and 1 point on a share nine times in ten, but another choice of orbitals often changes a share by 10 to 60% of itself, and typically moves a centre by 0.1 eV, or by 0.3 for an early metal's d and 0.7 for a metal's p."}, "notes": ["Our DFT code projects the states on free atoms' orbitals, made orthogonal by Löwdin's method, and our own script averages over energy, so counts and shares are approximate.", "A shell's centre is the mean energy of the middle 80% of its filled states, over all its element's atoms, and its marks are the means around their 10% and 90% points. Its count includes its share of the bonds, so a formally empty shell has one too.", "In our tests against measurement (in arXiv:1505.05245 and arXiv:2007.11150), r²SCAN put the d states of Zn and Cd 1.6 to 3.2 eV too high.", "Energies are from the Fermi level, and states are counted down to −17 eV. A shell may have gaps between its marks, so its centre is a mean and needn't be a level. Weight in a distant band can pull a mark far out, and the centre too.", "Densities of states are of both spins, and are converged to about 5%, except beside narrow peaks and in dips. Those at the Fermi level are averaged over about 0.1 eV, so beside a steep edge they take in its tail.", "The rest of the states lies in shells that aren't named, such as most elements' outer s, or in no orbital, as between the atoms. Most metals' empty p shells aren't projected on, so their neighbours' counts and shares take in part of that weight.", "The d shell of Sc is wide enough to take in part of the neighbours' states, so its weight in the filled states and at the Fermi level can be too high."], "structure": {"cell": {"a": 7.388, "c": 3.595}, "sites": [["Sc", "4g", 0.1673, 0.6673, 0], ["Mg", "2b", 0, 0, 0.5], ["Zn", "4h", 0.3732, 0.8732, 0.5]], "relaxed_in": "r²SCAN", "starting_structure": "a calculated one from the Alexandria database"}, "values": {"filled_shells": {"Sc 3d": {"electrons_per_atom": 2.2, "centre_eV": -1.32, "lower_mark_eV": -4.3, "upper_mark_eV": -0.2}, "Zn 3d": {"electrons_per_atom": 9.9, "centre_eV": -7.35, "lower_mark_eV": -7.6, "upper_mark_eV": -7.2}}, "states_at_the_fermi_level_per_eV_per_atom": 0.59, "mean_states_per_eV_per_atom_in_ranges_from_the_fermi_level": {"−1.5 to 0 eV": 0.66, "−0.3 to 0 eV": 0.69, "0 to 0.3 eV": 0.74, "0 to 1.5 eV": 0.79}, "shares_at_the_fermi_level_percent": {"Sc 3d": 70, "Zn 3d": 1, "the rest": 29}, "states_at_the_fermi_level_per_eV_per_atom_of_its_element": {"Sc 3d": 1.04, "Zn 3d": 0.014}}, "ground_state": {"method": "r²SCAN", "program": "our DFT code", "energy_above_hull_meV_per_atom": 16, "magnetic_order": "none"}, "notes_on_the_results": {"notes": ["Within 1.5 eV of the Fermi level the density of states, per eV and atom and averaged over about 0.1 eV, is highest (1.63) at +1.40 eV. Within 1.5 eV of the Fermi level it is lowest (0.32) at +1.10 eV."]}, "run_times": {"this_property": ["Our DFT code, r²SCAN single point with density of states (10 atoms, 250 k-points, 1,458-point k-mesh for the density of states): 17 s on 16 vCPUs (AMD EPYC)."]}}